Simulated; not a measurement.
{"formula": "C8H12HgN2S2", "space_group": "C2/c", "property": "band gap under pressure", "method": {"name": "r²SCAN+rVV10, from cells of slightly less and more volume with the shape and atoms relaxed, at 0 K", "program": "dft", "known_error": "In our tests of r²SCAN on nine mostly stiff crystals without moments, the gap's dE/d ln V was on average 1.0 eV from the measured one and its dE/dP 7 meV per GPa, though a soft crystal's error per GPa can be many times that."}, "notes": ["Its molecules, chains or layers are only weakly bound to one another, so the modulus, and any slope per GPa, is rough.", "The slopes leave out spin–orbit coupling, which can change them.", "The remaining notes are on the crystal's structure and ground state.", "The gap in r²SCAN+rVV10 is typically 20 to 30% too narrow, by our tests."], "caution": "Some of these results are doubtful; see the notes after them.", "values": {"gap_slope_with_pressure_meV_per_GPa": -46.2, "gap_slope_with_log_volume_eV": 0.76, "least_direct_gap_slope_with_log_volume_eV": 0.72, "hydrostatic_bulk_modulus_GPa": 16.4}, "structure": {"cell": {"a": 12.804, "b": 7.005, "c": 11.581, "beta": 101.73}, "sites": [["N", "8f", 0.0601, 0.2366, 0.1536], ["H", "8f", 0.0487, 0.2546, 0.0646], ["H", "8f", 0.0341, 0.0638, 0.6616], ["H", "8f", 0.0812, 0.0805, 0.3666], ["H", "8f", 0.1401, 0.2152, 0.1809], ["H", "8f", 0.1416, 0.4452, 0.6085], ["H", "8f", 0.2166, 0.1416, 0.6925], ["Hg", "4e", 0, 0.5305, 0.25], ["C", "8f", 0.0005, 0.0718, 0.1845], ["C", "8f", 0.1889, 0.3597, 0.5604], ["C", "8f", 0.2064, 0.4246, 0.4517], ["C", "8f", 0.2312, 0.1876, 0.6077], ["S", "8f", 0.1522, 0.3554, 0.8929]], "relaxed_in": "r²SCAN+rVV10", "starting_structure": "a measured one from the Crystallography Open Database"}, "ground_state": {"method": "r²SCAN+rVV10", "program": "dft", "energy_above_hull_meV_per_atom": 149, "band_gap_eV": 2.48, "band_gap_with_spin_orbit_eV": 2.49, "magnetic_order": "none"}, "notes_on_the_results": {"notes": ["With 2% less and more volume (steps of 0.02 in ln V), and the shape and atoms relaxed, the pressure changes by +0.36 and −0.30 GPa, which is a bulk modulus of 16.4 GPa. Each 1% of volume changes a by 0.33%, b by 0.32% and c by 0.36%, and the angles too.", "The r²SCAN+rVV10 gap changes by −15 meV when squeezed and by +16 meV when stretched, so dE/d ln V is 0.76 eV and dE/dP is −46.2 meV per GPa.", "The least direct gap changes by −14 meV when squeezed and by +15 meV when stretched, so its dE/d ln V is 0.72 eV and its dE/dP is −43.7 meV per GPa.", "A slope of under 1 eV in the volume is within the method's error, so even its sign is unsure."]}, "run_times": {"this_property": ["r²SCAN+rVV10 relaxation in a fixed cell, 9 runs (50 atoms, 100 k-points): from 21 s (2 steps) to 66 s (9 steps) on 16 vCPUs (AMD EPYC), summing to 6.0 min.", "r²SCAN+rVV10 single point with band energies, 3 runs (50 atoms, 24 k-points, bands at 44 k-points): 13 to 15 s each on 16 vCPUs (AMD EPYC), summing to 42 s.", "Together these used 1.8 vCPU-hours."]}}